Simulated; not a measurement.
{"formula": "Li2GdTmF8", "space_group": "I-4", "property": "band gap", "method": {"name": "HSE06, without phonons or spin–orbit coupling", "program": "our DFT code"}, "notes": ["The least direct gap is taken within one spin.", "HSE06's band edges were sought on its k-mesh, at points where the ground state's bands lie at or near their edges, and where its own levels pointed to a narrower gap. So a place that symmetry doesn't fix is usually taken from those bands, and is only rough.", "Real 4f levels can lie within the gap, and absorb light below it.", "HSE06 with spin–orbit coupling isn't set up here for magnets.", "Coordinates of k are in the reciprocal axes of the conventional cell.", "The remaining notes are on the crystal's structure and ground state.", "Tm is calculated as trivalent, with its 4f electrons held in the core, so their moment and levels are left out. Its PAW file is pslibrary's, regenerated with an added f projector that was set by agreement with VASP.", "Tm's empty 4f level may really lie below the conduction band, and narrow the gap.", "r²SCAN can choose the wrong magnetic order, or give one to a crystal that really has none."], "caution": "The crystal's structure or ground state is in some doubt; see the notes after the results.", "values": {"band_gap_eV": 10.09, "gap_type": "between opposite spins", "valence_top_at": "near k = (0.24, 0.2, 0.99)", "conduction_bottom_at": "Γ", "least_direct_gap_eV": 10.14, "least_direct_gap_at": "Γ", "band_gap_with_spin_orbit_eV": null}, "structure": {"cell": {"a": 5.156, "c": 10.719}, "sites": [["Li", "2a", 0, 0, 0], ["Li", "2c", 0, 0.5, 0.25], ["Gd", "2b", 0, 0, 0.5], ["Tm", "2d", 0, 0.5, 0.75], ["F", "8g", 0.1565, 0.2813, 0.9164], ["F", "8g", 0.1704, 0.7812, 0.3277]], "relaxed_in": "r²SCAN", "starting_structure": "a calculated one from the Alexandria database"}, "ground_state": {"method": "r²SCAN", "program": "our DFT code", "energy_above_hull_meV_per_atom": 3, "band_gap_eV": 6.56, "magnetic_order_without_the_4f_moments_of_Tm": "ferromagnetic", "kind_of_order_is_decided_in_this_method": false}, "notes_on_the_results": {"notes": ["The valence top is in the majority spin, and the conduction bottom in the other.", "The remaining notes are on the crystal's structure and ground state.", "The magnetic order is undecided, since the lowest states are too close to rank with confidence."], "on_the_method": {"known_error": "In our tests on 19 halides to which it gave over 6 eV, HSE06 was 2 eV narrower than the measured gap on average."}}, "run_times": {"this_property": ["Our DFT code, HSE06 single point with band energies (12 atoms, 32 k-points, bands at 5 k-points, spin-polarised): 95 s on 16 vCPUs (Intel Xeon)."]}}